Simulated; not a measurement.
{"material": "amorphous SiO₂/largely crystalline HfO₂ with an oxide layer of 75% Sc and 25% Ge", "family": "dipole layers between amorphous silica and largely crystalline hafnia", "design": {"dopant": "Ge", "codopant": "Sc", "share": 75}, "added_cations_1e14_per_cm2": {"Ge": 1.81, "Sc": 5.44}, "method": "Learned potentials made this structure. NEP89 quenched the two films, and PET-MAD relaxed them, and then, with every mass set to 25 u, melted the middle of the stack at 5000 K, held it at 3200 K for 4.5 ps, cooled it to 1400 K in 9 ps and then to 100 K, and relaxed it. r²SCAN at 500 eV (PAW, Γ point, dipole correction) then relaxed it for up to 12 steps, towards 0.12 eV/Å. Atoms tagged 0 stayed where the potentials put them, and those tagged 2 moved as one body. The undoped stacks' and crystalline oxides' values were calculated beforehand in the DFT code, with the same PAW files. A threshold shift is the vacuum step of a blank, which is the same stack with a layer of HfO₂, less this stack's.", "check_against_measurements": "This method missed its check: for six elements, differences between mean shifts were 0.32 V off, where 0.25 was allowed and predicting no change gives 0.44. That supports a large change's direction, and not its size. The other quantities are unchecked. No measured shift was compared for Ge. Measured with Sc alone, in other stacks: −0.05 V for a whole film of its oxide, with fixed charge taken out (Adachi et al., ECS Transactions 11(4), 157, 2007).", "limits": "There is no silicon channel, gate metal or fixed charge, and the layer was put at the interface by hand. The potentials have no explicit long-range electrostatics. PET-MAD's energies favour large dipoles more than r²SCAN's do, so it probably exaggerates differences between layers. The slab's free faces can set its gap. The melt's height is fixed by an assumed volume for each oxide, which the added thickness mostly repeats.", "note": "This is one small glass. Its step scatters from glass to glass by 0.6 to 1.2 V, depending on the layer, so only the mean of many is a prediction. A state's shares are as the DFT code divides it among the atoms, and another division would give other shares.", "zero_of_the_shifts": "The blank only adds HfO₂ to HfO₂, which should shift nothing, yet its vacuum step lies 0.26 ± 0.05 V from that of the stack with no layer, for an unknown cause. So the zero of these shifts is unsure by about that much, and those from the blank were mostly more negative than the measured ones. This layer's mean shift is negative from the blank and positive from the stack with no layer, so the calculation doesn't show which way it moves a threshold.", "threshold_shift_of_all_cells_V": {"mean": -0.05, "standard_error": 0.074, "cells": 128, "mean_from_the_stack_with_no_layer": 0.215}, "r2SCAN": {"vacuum_step_hafnia_less_silica_eV": -3.271, "slab_gap_eV": 2.818, "highest_filled_state_shares": {"O": 0.96, "Si": 0.02, "Hf": 0.0, "Sc": 0.01, "Ge": 0.01}, "lowest_empty_state_shares": {"O": 0.39, "Si": 0.0, "Hf": 0.61, "Sc": 0.0, "Ge": 0.0}, "threshold_shift_V": 1.581, "largest_force_left_eV_per_angstrom": 0.117, "dopants": {"Ge": {"effective_coordination_number": 3.95, "oxygen_bond_angstrom": 1.755, "share_of_its_oxygens_on_Si": 0.38, "share_of_its_oxygens_on_Hf": 0.25}, "Sc": {"effective_coordination_number": 4.66, "oxygen_bond_angstrom": 2.063, "share_of_its_oxygens_on_Si": 0.3, "share_of_its_oxygens_on_Hf": 0.5}}, "Si_O_Si_bridges": 44, "oxygens_on_one_Si": 9, "O_O_bonds": 0}, "structure_from_the_learned_potentials": {"cell_angstrom": [10.5, 10.5, 29.0], "elements": "O O O O O O O O O Si O O Si Si O Si Si Si O O O O O O O Si O O O O O Si O O O O O O O O O O Si Si Si O Si O O O Si O O O Si Si O O Si Si Si O Si O Si Si O O Si O Si Si O Hf O O O O O O O Hf Hf O O O Hf Hf O Hf O O O Hf Hf O Hf O O O Hf O O O O O O Hf O O O O Hf O O Hf O Hf Hf O O O O Hf O Hf O O O O O Hf O Hf Hf O Hf Hf O Hf O Hf O O O Sc O O O O O Sc Sc O O Sc O O O Sc Ge Ge Sc O O", "tags": "100100010010101110101101110110001101111000110010000000101110111110110000222121121221112121122211111112121211212221111122122112111222221221222122111111111111111111111", "positions_angstrom": [[4.513, 1.96, 12.306], [7.977, 2.748, 7.028], [0.426, 9.484, 7.61], [2.409, 9.632, 9.959], [2.584, 2.646, 5.9], [4.185, 0.449, 6.361], [9.515, 9.741, 5.423], [1.566, 5.81, 9.983], [2.039, 4.202, 7.926], [7.746, 1.691, 8.223], [0.47, 9.844, 11.88], [6.371, 1.012, 7.766], [2.654, 0.697, 9.543], [0.568, 9.525, 5.983], [6.557, 7.477, 17.911], [5.358, 5.221, 9.849], [1.396, 6.582, 11.381], [9.56, 9.828, 8.398], [6.868, 10.46, 10.207], [1.297, 8.131, 5.486], [8.487, 5.999, 10.352], [4.282, 0.843, 9.704], [8.597, 4.931, 5.786], [7.962, 8.262, 11.464], [7.545, 2.283, 9.738], [2.386, 5.03, 13.757], [0.085, 3.268, 6.398], [8.957, 3.897, 13.688], [5.961, 6.507, 10.686], [8.351, 9.051, 7.642], [9.152, 0.88, 8.228], [5.559, 10.349, 7.019], [7.502, 1.126, 12.461], [0.001, 7.333, 11.544], [2.138, 6.81, 7.662], [1.642, 1.487, 10.562], [9.644, 9.264, 9.906], [9.486, 1.246, 10.906], [1.512, 5.409, 12.485], [9.245, 4.48, 8.37], [2.243, 1.184, 8.052], [7.773, 6.522, 7.737], [7.443, 6.749, 11.352], [3.184, 9.065, 11.29], [9.147, 3.828, 6.862], [1.614, 5.299, 5.603], [4.869, 3.519, 12.423], [8.038, 7.598, 5.4], [1.598, 0.23, 5.65], [6.657, 4.666, 8.997], [1.607, 3.85, 6.408], [4.051, 5.562, 8.92], [10.165, 6.702, 6.766], [6.602, 9.758, 5.879], [7.825, 1.169, 10.909], [1.216, 6.734, 6.327], [0.632, 1.493, 13.056], [9.358, 5.962, 19.406], [5.354, 10.062, 9.749], [2.69, 1.112, 6.483], [7.539, 4.647, 13.614], [2.646, 7.59, 11.635], [9.638, 8.723, 11.525], [4.753, 9.044, 10.866], [0.443, 0.954, 11.525], [8.066, 5.465, 8.918], [4.8, 4.151, 10.939], [7.057, 9.789, 15.795], [8.619, 6.443, 6.364], [5.19, 9.317, 8.251], [2.451, 5.576, 8.674], [8.099, 9.102, 6.03], [5.561, 3.893, 21.782], [4.091, 7.394, 23.17], [2.795, 2.147, 23.545], [5.588, 10.0, 13.544], [5.238, 9.144, 23.595], [6.827, 5.674, 19.939], [1.802, 0.369, 18.065], [8.09, 3.895, 21.592], [4.588, 3.828, 17.849], [6.677, 5.644, 22.073], [1.426, 2.147, 22.07], [9.63, 0.722, 18.058], [7.278, 4.464, 17.8], [7.202, 5.044, 15.196], [1.428, 9.146, 22.067], [0.638, 2.092, 17.964], [10.489, 2.144, 23.596], [3.247, 0.231, 19.415], [4.209, 8.834, 15.907], [2.796, 9.148, 23.542], [2.794, 5.65, 23.543], [4.091, 0.394, 23.172], [8.258, 4.13, 19.564], [7.265, 2.252, 19.745], [3.116, 3.779, 19.486], [1.65, 2.231, 19.869], [4.191, 8.928, 19.119], [4.245, 2.079, 19.733], [7.943, 7.456, 19.439], [2.841, 7.396, 21.585], [1.702, 9.068, 19.892], [5.236, 5.643, 23.595], [1.108, 1.864, 16.038], [8.045, 5.646, 23.549], [9.696, 5.544, 16.655], [5.438, 5.678, 18.201], [0.311, 3.896, 21.783], [6.993, 9.151, 20.05], [0.312, 7.396, 21.782], [10.489, 9.145, 23.595], [9.342, 7.395, 23.175], [1.872, 3.888, 17.763], [4.207, 5.624, 19.764], [2.65, 7.712, 16.06], [4.521, 0.546, 17.717], [8.295, 0.138, 19.516], [4.09, 3.893, 23.173], [8.091, 0.395, 21.59], [9.976, 3.581, 18.822], [8.047, 2.147, 23.55], [8.092, 7.394, 21.591], [5.743, 2.078, 18.132], [1.66, 5.568, 19.913], [6.678, 2.146, 22.075], [9.322, 8.875, 18.991], [9.191, 2.899, 16.311], [2.634, 6.328, 14.703], [2.84, 0.396, 21.586], [5.563, 0.396, 21.783], [9.343, 0.394, 23.174], [0.312, 0.395, 21.779], [1.426, 5.647, 22.069], [2.941, 7.347, 19.42], [5.237, 2.144, 23.6], [6.679, 9.145, 22.072], [5.648, 9.321, 17.131], [5.565, 7.394, 21.782], [9.341, 3.895, 23.176], [8.046, 9.148, 23.548], [0.433, 5.424, 18.219], [2.838, 3.896, 21.588], [10.488, 5.646, 23.597], [3.812, 4.294, 13.437], [0.575, 9.299, 17.964], [1.08, 9.028, 15.867], [3.007, 10.038, 12.611], [9.293, 9.03, 13.24], [7.521, 6.044, 12.806], [9.249, 0.681, 14.771], [0.282, 10.066, 14.072], [2.803, 2.745, 15.698], [1.41, 7.31, 17.872], [6.334, 3.734, 13.058], [8.097, 1.004, 16.386], [1.572, 3.911, 14.61], [6.559, 2.214, 16.388], [3.614, 1.327, 14.778], [10.274, 2.658, 14.467], [4.277, 0.559, 13.358], [8.361, 4.444, 16.336], [7.529, 10.061, 13.687], [6.984, 0.291, 18.108], [3.841, 6.714, 17.52]]}, "structure_after_r2SCAN": {"cell_angstrom": [10.5, 10.5, 29.0], "elements": "O O O O O O O O O Si O O Si Si O Si Si Si O O O O O O O Si O O O O O Si O O O O O O O O O O Si Si Si O Si O O O Si O O O Si Si O O Si Si Si O Si O Si Si O O Si O Si Si O Hf O O O O O O O Hf Hf O O O Hf Hf O Hf O O O Hf Hf O Hf O O O Hf O O O O O O Hf O O O O Hf O O Hf O Hf Hf O O O O Hf O Hf O O O O O Hf O Hf Hf O Hf Hf O Hf O Hf O O O Sc O O O O O Sc Sc O O Sc O O O Sc Ge Ge Sc O O", "tags": "100100010010101110101101110110001101111000110010000000101110111110110000222121121221112121122211111112121211212221111122122112111222221221222122111111111111111111111", "positions_angstrom": [[4.472, 1.96, 12.305], [7.977, 2.748, 7.028], [0.426, 9.484, 7.61], [2.386, 9.623, 9.947], [2.584, 2.646, 5.9], [4.185, 0.449, 6.361], [9.515, 9.741, 5.423], [1.542, 5.812, 9.969], [2.039, 4.202, 7.926], [7.746, 1.691, 8.223], [0.448, 9.847, 11.876], [6.371, 1.012, 7.766], [2.642, 0.689, 9.533], [0.568, 9.525, 5.983], [6.49, 7.486, 17.872], [5.352, 5.215, 9.838], [1.371, 6.586, 11.356], [9.56, 9.828, 8.398], [6.845, 10.458, 10.219], [1.297, 8.131, 5.486], [8.47, 5.99, 10.366], [4.265, 0.836, 9.718], [8.597, 4.931, 5.786], [7.941, 8.267, 11.454], [7.532, 2.287, 9.735], [2.32, 5.017, 13.733], [0.085, 3.268, 6.398], [8.868, 3.947, 13.772], [5.938, 6.508, 10.678], [8.351, 9.051, 7.642], [9.152, 0.88, 8.228], [5.559, 10.349, 7.019], [7.468, 1.145, 12.452], [-0.02, 7.334, 11.556], [2.138, 6.81, 7.662], [1.629, 1.478, 10.559], [9.626, 9.27, 9.909], [9.458, 1.237, 10.919], [1.482, 5.396, 12.447], [9.245, 4.48, 8.37], [2.243, 1.184, 8.052], [7.773, 6.522, 7.737], [7.413, 6.758, 11.335], [3.162, 9.058, 11.274], [9.147, 3.828, 6.862], [1.614, 5.299, 5.603], [4.823, 3.52, 12.422], [8.038, 7.598, 5.4], [1.598, 0.23, 5.65], [6.657, 4.666, 8.997], [1.607, 3.85, 6.408], [4.051, 5.562, 8.92], [10.165, 6.702, 6.766], [6.602, 9.758, 5.879], [7.797, 1.169, 10.896], [1.216, 6.734, 6.327], [0.603, 1.5, 13.047], [9.299, 5.972, 19.376], [5.335, 10.056, 9.743], [2.69, 1.112, 6.483], [7.452, 4.698, 13.628], [2.624, 7.584, 11.632], [9.617, 8.722, 11.508], [4.731, 9.039, 10.864], [0.423, 0.954, 11.51], [8.066, 5.465, 8.918], [4.786, 4.164, 10.95], [7.006, 9.791, 15.766], [8.619, 6.443, 6.364], [5.19, 9.317, 8.251], [2.451, 5.576, 8.674], [8.099, 9.102, 6.03], [5.517, 3.901, 21.744], [4.048, 7.402, 23.131], [2.752, 2.155, 23.506], [5.54, 9.996, 13.528], [5.194, 9.152, 23.556], [6.767, 5.68, 19.906], [1.726, 0.383, 18.03], [8.047, 3.903, 21.554], [4.534, 3.834, 17.833], [6.634, 5.652, 22.034], [1.383, 2.155, 22.031], [9.567, 0.73, 18.032], [7.239, 4.482, 17.768], [7.103, 5.102, 15.21], [1.384, 9.154, 22.029], [0.566, 2.11, 17.902], [10.445, 2.152, 23.558], [3.173, 0.244, 19.366], [4.14, 8.823, 15.884], [2.753, 9.156, 23.504], [2.751, 5.658, 23.505], [4.047, 0.402, 23.134], [8.206, 4.141, 19.518], [7.202, 2.257, 19.723], [3.055, 3.795, 19.438], [1.591, 2.238, 19.835], [4.121, 8.937, 19.109], [4.177, 2.088, 19.703], [7.881, 7.461, 19.387], [2.797, 7.404, 21.546], [1.639, 9.075, 19.86], [5.192, 5.651, 23.556], [1.047, 1.867, 15.999], [8.002, 5.654, 23.51], [9.637, 5.546, 16.633], [5.382, 5.681, 18.159], [0.267, 3.904, 21.744], [6.943, 9.154, 20.018], [0.268, 7.404, 21.743], [10.446, 9.153, 23.556], [9.298, 7.403, 23.136], [1.812, 3.901, 17.725], [4.159, 5.638, 19.735], [2.587, 7.701, 16.02], [4.454, 0.54, 17.687], [8.227, 0.141, 19.469], [4.046, 3.901, 23.134], [8.048, 0.403, 21.552], [9.93, 3.596, 18.81], [8.004, 2.155, 23.511], [8.049, 7.402, 21.552], [5.676, 2.068, 18.107], [1.608, 5.574, 19.882], [6.635, 2.154, 22.036], [9.248, 8.879, 18.926], [9.14, 2.902, 16.32], [2.577, 6.308, 14.688], [2.797, 0.404, 21.548], [5.519, 0.404, 21.744], [9.3, 0.402, 23.135], [0.269, 0.403, 21.74], [1.383, 5.655, 22.03], [2.886, 7.353, 19.377], [5.194, 2.152, 23.561], [6.635, 9.153, 22.034], [5.592, 9.322, 17.069], [5.521, 7.402, 21.743], [9.297, 3.903, 23.138], [8.003, 9.156, 23.509], [0.369, 5.436, 18.185], [2.795, 3.904, 21.55], [10.445, 5.654, 23.559], [3.742, 4.255, 13.456], [0.501, 9.305, 17.897], [1.025, 9.027, 15.845], [2.966, 10.028, 12.599], [9.26, 9.043, 13.226], [7.467, 6.079, 12.808], [9.212, 0.686, 14.761], [0.24, 10.075, 14.038], [2.748, 2.739, 15.617], [1.352, 7.318, 17.84], [6.268, 3.752, 13.096], [8.038, 1.01, 16.343], [1.476, 3.92, 14.582], [6.495, 2.23, 16.377], [3.587, 1.297, 14.778], [10.206, 2.66, 14.433], [4.227, 0.551, 13.332], [8.306, 4.449, 16.277], [7.477, 10.055, 13.628], [6.919, 0.294, 18.074], [3.771, 6.71, 17.492]]}, "run_times": ["melt and quench of 2 cells with the learned potential PET-MAD, 64 runs (165 atoms): 1,991 to 5,880 s each on 4 vCPUs (AMD EPYC, Intel Xeon).", "r²SCAN relaxation, 128 runs (165 atoms): 129 to 1,307 s each on 16 vCPUs (AMD EPYC, Intel Xeon).", "HSE06 single point, 4 runs (165 atoms): 437 to 1,139 s each on 16 vCPUs (AMD EPYC, Intel Xeon)."]}